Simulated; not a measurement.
{"material": "amorphous SiO₂/largely crystalline HfO₂ with an oxide layer of 75% Mo and 25% Pa", "family": "dipole layers between amorphous silica and largely crystalline hafnia", "design": {"dopant": "Pa", "codopant": "Mo", "share": 75}, "added_cations_1e14_per_cm2": {"Mo": 5.44, "Pa": 1.81}, "method": "Learned potentials made this structure. NEP89 quenched the two films, and PET-MAD relaxed them, and then, with every mass set to 25 u, melted the middle of the stack at 5000 K, held it at 3200 K for 4.5 ps, cooled it to 1400 K in 9 ps and then to 100 K, and relaxed it. r²SCAN at 500 eV (PAW, Γ point, dipole correction) then relaxed it for up to 12 steps, towards 0.12 eV/Å. Atoms tagged 0 stayed where the potentials put them, and those tagged 2 moved as one body. The undoped stacks' and crystalline oxides' values were calculated beforehand in the DFT code, with the same PAW files. A threshold shift is the vacuum step of a blank, which is the same stack with a layer of HfO₂, less this stack's.", "check_against_measurements": "This method missed its check: for six elements, differences between mean shifts were 0.32 V off, where 0.25 was allowed and predicting no change gives 0.44. That supports a large change's direction, and not its size. The other quantities are unchecked. No measured shift was compared for Mo. No measured shift was compared for Pa.", "limits": "There is no silicon channel, gate metal or fixed charge, and the layer was put at the interface by hand. The potentials have no explicit long-range electrostatics. PET-MAD's energies favour large dipoles more than r²SCAN's do, so it probably exaggerates differences between layers. The slab's free faces can set its gap. The melt's height is fixed by an assumed volume for each oxide, which the added thickness mostly repeats.", "note": "This is one small glass. Its step scatters from glass to glass by 0.6 to 1.2 V, depending on the layer, so only the mean of many is a prediction. A state's shares are as the DFT code divides it among the atoms, and another division would give other shares.", "zero_of_the_shifts": "The blank only adds HfO₂ to HfO₂, which should shift nothing, yet its vacuum step lies 0.26 ± 0.05 V from that of the stack with no layer, for an unknown cause. So the zero of these shifts is unsure by about that much, and those from the blank were mostly more negative than the measured ones. This layer's mean shift is negative from the blank and positive from the stack with no layer, so the calculation doesn't show which way it moves a threshold.", "threshold_shift_of_all_cells_V": {"mean": -0.238, "standard_error": 0.08, "cells": 124, "mean_from_the_stack_with_no_layer": 0.026}, "r2SCAN": {"vacuum_step_hafnia_less_silica_eV": -0.658, "slab_gap_eV": 2.083, "highest_filled_state_shares": {"Si": 0.0, "O": 0.95, "Hf": 0.05, "Mo": 0.0, "Pa": 0.0}, "lowest_empty_state_shares": {"Si": 0.02, "O": 0.4, "Hf": 0.0, "Mo": 0.55, "Pa": 0.04}, "threshold_shift_V": -0.738, "largest_force_left_eV_per_angstrom": 0.078, "dopants": {"Mo": {"effective_coordination_number": 3.99, "oxygen_bond_angstrom": 1.796, "share_of_its_oxygens_on_Si": 0.24, "share_of_its_oxygens_on_Hf": 0.36}, "Pa": {"effective_coordination_number": 3.99, "oxygen_bond_angstrom": 2.104, "share_of_its_oxygens_on_Si": 0.12, "share_of_its_oxygens_on_Hf": 0.25}}, "Si_O_Si_bridges": 44, "oxygens_on_one_Si": 8, "O_O_bonds": 0}, "structure_from_the_learned_potentials": {"cell_angstrom": [10.5, 10.5, 31.0], "elements": "Si O O Si O O O O O O O O O O Si O O O O Si O Si O Si O O O Si O O Si O Si Si O O O O O Si O O Si Si Si Si Si O O O O O O Si Si O O O Si Si Si Si O O O O O O Si Si O O O O Hf O O Hf Hf O O Hf O O O O O Hf Hf O O Hf Hf O O Hf O O O O O Hf O O O Hf Hf Hf O O Hf O O O Hf O O O O O O O O Hf O Hf Hf Hf Hf O O O O O O O O Hf Hf Hf Hf O O O Mo O O Mo O Mo O O O Mo O O O O O O O Pa Mo O O Mo O O O O Pa O O O O", "tags": "1001111100110100100000001010110110011001000101000001100100111100111110012212212222211111122211212111212122211212122211221122112121112212122211111111111111111111111111111111111", "positions_angstrom": [[5.37, 5.246, 10.125], [6.033, 1.217, 6.514], [3.886, 8.082, 8.829], [10.019, 5.289, 17.104], [0.704, 2.048, 17.24], [0.232, 6.702, 11.99], [10.312, 0.323, 10.05], [5.307, 6.734, 10.826], [4.447, 2.524, 8.24], [1.002, 2.716, 5.477], [3.511, 2.647, 12.7], [9.284, 0.397, 12.505], [8.086, 0.843, 8.199], [1.383, 7.87, 9.893], [3.244, 1.565, 8.77], [6.092, 9.52, 8.046], [1.294, 1.209, 12.164], [9.304, 9.105, 8.248], [6.905, 5.936, 6.242], [1.547, 9.244, 6.08], [5.449, 5.414, 8.492], [9.769, 4.477, 8.709], [0.288, 3.91, 7.609], [2.596, 6.413, 6.203], [6.513, 0.13, 12.599], [10.462, 9.365, 5.801], [7.912, 10.164, 10.455], [6.982, 0.121, 7.216], [0.934, 4.7, 16.587], [6.738, 4.501, 10.619], [2.14, 1.703, 6.091], [9.164, 4.445, 11.837], [4.434, 7.104, 12.148], [4.805, 9.402, 9.017], [7.857, 9.764, 6.147], [8.875, 3.37, 9.489], [2.827, 7.367, 11.94], [8.753, 5.523, 8.019], [1.642, 5.239, 5.605], [2.867, 1.398, 11.856], [5.622, 3.816, 6.341], [9.032, 7.354, 6.185], [8.516, 5.862, 6.455], [7.834, 0.608, 11.785], [4.952, 2.414, 6.689], [0.158, 0.156, 11.665], [9.152, 8.893, 6.613], [4.192, 6.049, 6.184], [2.104, 0.169, 5.539], [2.278, 7.878, 5.498], [9.487, 4.816, 5.594], [4.055, 4.54, 10.823], [8.207, 1.995, 16.483], [5.515, 5.344, 6.856], [2.284, 7.912, 8.581], [5.271, 9.574, 10.53], [2.138, 6.531, 7.758], [2.01, 1.713, 7.728], [8.953, 10.373, 9.216], [1.329, 7.798, 11.495], [0.039, 5.202, 11.429], [8.069, 3.633, 10.886], [3.814, 0.082, 8.607], [1.738, 9.137, 7.684], [0.148, 5.24, 9.828], [8.974, 10.236, 18.387], [5.061, 8.415, 12.844], [0.811, 9.221, 12.025], [5.182, 9.85, 12.107], [0.465, 4.179, 6.019], [3.65, 2.209, 5.742], [3.794, 0.171, 12.319], [7.268, 10.142, 25.457], [2.02, 3.131, 25.474], [7.462, 8.616, 21.408], [2.021, 10.135, 25.462], [4.464, 6.628, 25.523], [2.381, 8.33, 21.408], [5.893, 3.131, 23.983], [9.708, 3.135, 25.52], [7.268, 3.138, 25.45], [0.648, 10.136, 23.99], [9.71, 6.638, 25.514], [9.993, 8.974, 16.037], [5.025, 9.827, 17.977], [8.968, 5.276, 20.528], [6.103, 3.14, 21.949], [4.502, 3.123, 19.387], [7.269, 4.726, 21.419], [2.02, 6.638, 25.473], [4.464, 3.126, 25.518], [0.65, 3.137, 23.999], [2.358, 4.838, 21.306], [6.989, 4.806, 14.138], [10.033, 4.886, 23.705], [4.786, 10.11, 20.114], [2.056, 8.383, 23.511], [0.868, 10.082, 21.813], [6.112, 10.183, 21.867], [3.372, 10.209, 21.592], [7.305, 8.385, 23.506], [10.398, 6.598, 19.995], [10.031, 8.387, 23.699], [3.372, 3.037, 21.155], [2.06, 4.888, 23.518], [8.563, 8.386, 25.088], [3.312, 1.378, 25.096], [7.279, 1.517, 21.336], [3.612, 5.034, 19.502], [7.306, 4.893, 23.501], [2.107, 1.385, 21.334], [4.463, 10.128, 25.521], [0.955, 4.78, 19.832], [9.709, 10.136, 25.513], [8.559, 1.386, 25.085], [7.303, 1.386, 23.499], [7.925, 7.787, 17.666], [6.388, 6.634, 21.729], [10.032, 1.389, 23.701], [4.777, 1.379, 23.699], [3.554, 6.531, 21.59], [6.028, 4.718, 19.832], [4.782, 4.882, 23.708], [3.312, 8.378, 25.096], [5.271, 7.123, 17.914], [4.934, 6.632, 20.021], [8.56, 4.886, 25.088], [10.267, 9.968, 20.038], [5.894, 10.132, 23.988], [0.911, 3.195, 21.86], [2.599, 6.945, 17.849], [9.101, 8.096, 20.428], [2.056, 1.39, 23.511], [4.78, 8.38, 23.705], [0.967, 6.589, 21.815], [7.27, 6.637, 25.467], [6.176, 8.496, 19.961], [0.651, 6.636, 23.996], [5.899, 6.632, 23.993], [3.315, 4.879, 25.101], [9.989, 3.329, 20.197], [5.692, 1.453, 20.063], [3.228, 2.958, 17.723], [8.575, 10.429, 21.162], [5.465, 8.532, 16.848], [1.829, 7.094, 15.445], [0.453, 1.476, 20.043], [8.504, 9.244, 16.993], [1.237, 10.123, 18.273], [7.643, 2.96, 17.736], [4.389, 5.76, 13.081], [7.051, 4.696, 17.134], [9.042, 5.688, 15.832], [3.127, 4.43, 12.62], [4.092, 8.53, 15.822], [7.669, 2.196, 11.494], [9.363, 4.13, 18.085], [6.539, 7.292, 15.433], [5.929, 2.571, 17.877], [3.71, 8.339, 19.886], [2.642, 0.332, 16.277], [2.958, 5.18, 16.63], [7.163, 5.641, 15.589], [1.432, 4.448, 11.922], [6.965, 9.748, 16.168], [2.144, 1.28, 17.655], [2.916, 1.823, 10.307], [1.037, 8.318, 19.891], [2.639, 4.479, 14.28], [10.345, 6.651, 17.944], [1.646, 8.445, 16.829], [3.174, 1.097, 19.431], [8.642, 3.054, 21.673], [4.763, 5.235, 15.999], [8.216, 2.287, 19.387]]}, "structure_after_r2SCAN": {"cell_angstrom": [10.5, 10.5, 31.0], "elements": "Si O O Si O O O O O O O O O O Si O O O O Si O Si O Si O O O Si O O Si O Si Si O O O O O Si O O Si Si Si Si Si O O O O O O Si Si O O O Si Si Si Si O O O O O O Si Si O O O O Hf O O Hf Hf O O Hf O O O O O Hf Hf O O Hf Hf O O Hf O O O O O Hf O O O Hf Hf Hf O O Hf O O O Hf O O O O O O O O Hf O Hf Hf Hf Hf O O O O O O O O Hf Hf Hf Hf O O O Mo O O Mo O Mo O O O Mo O O O O O O O Pa Mo O O Mo O O O O Pa O O O O", "tags": "1001111100110100100000001010110110011001000101000001100100111100111110012212212222211111122211212111212122211212122211221122112121112212122211111111111111111111111111111111111", "positions_angstrom": [[5.366, 5.244, 10.125], [6.033, 1.217, 6.514], [3.886, 8.082, 8.829], [9.994, 5.272, 16.969], [0.781, 2.081, 17.131], [0.224, 6.692, 11.975], [10.303, 0.332, 10.056], [5.291, 6.736, 10.81], [4.447, 2.524, 8.24], [1.002, 2.716, 5.477], [3.544, 2.633, 12.678], [9.269, 0.396, 12.505], [8.086, 0.843, 8.199], [1.378, 7.879, 9.888], [3.244, 1.565, 8.77], [6.092, 9.52, 8.046], [1.289, 1.206, 12.172], [9.304, 9.105, 8.248], [6.905, 5.936, 6.242], [1.547, 9.244, 6.08], [5.449, 5.414, 8.492], [9.769, 4.477, 8.709], [0.288, 3.91, 7.609], [2.596, 6.413, 6.203], [6.498, 0.129, 12.589], [10.462, 9.365, 5.801], [7.909, 10.157, 10.452], [6.982, 0.121, 7.216], [0.929, 4.716, 16.428], [6.735, 4.502, 10.614], [2.14, 1.703, 6.091], [9.168, 4.426, 11.822], [4.417, 7.099, 12.135], [4.805, 9.402, 9.017], [7.857, 9.764, 6.147], [8.866, 3.369, 9.474], [2.811, 7.366, 11.932], [8.753, 5.523, 8.019], [1.642, 5.239, 5.605], [2.86, 1.398, 11.854], [5.622, 3.816, 6.341], [9.032, 7.354, 6.185], [8.516, 5.862, 6.455], [7.82, 0.607, 11.782], [4.952, 2.414, 6.689], [0.147, 0.162, 11.673], [9.152, 8.893, 6.613], [4.192, 6.049, 6.184], [2.104, 0.169, 5.539], [2.278, 7.878, 5.498], [9.487, 4.816, 5.594], [4.045, 4.531, 10.796], [8.268, 1.957, 16.364], [5.515, 5.344, 6.856], [2.284, 7.912, 8.581], [5.278, 9.567, 10.526], [2.138, 6.531, 7.758], [2.01, 1.713, 7.728], [8.951, 10.372, 9.221], [1.311, 7.796, 11.49], [0.05, 5.183, 11.431], [8.065, 3.63, 10.876], [3.814, 0.082, 8.607], [1.738, 9.137, 7.684], [0.156, 5.227, 9.827], [9.042, 10.272, 18.25], [5.044, 8.408, 12.835], [0.788, 9.217, 12.019], [5.17, 9.843, 12.102], [0.465, 4.179, 6.019], [3.65, 2.209, 5.742], [3.771, 0.148, 12.29], [7.35, 10.16, 25.342], [2.102, 3.149, 25.36], [7.537, 8.626, 21.294], [2.102, 10.153, 25.347], [4.545, 6.646, 25.408], [2.424, 8.352, 21.283], [5.974, 3.149, 23.868], [9.789, 3.152, 25.406], [7.349, 3.156, 25.336], [0.729, 10.154, 23.876], [9.791, 6.656, 25.399], [10.081, 8.992, 15.926], [5.17, 9.874, 17.899], [9.027, 5.29, 20.389], [6.184, 3.16, 21.838], [4.589, 3.14, 19.299], [7.342, 4.746, 21.309], [2.102, 6.656, 25.358], [4.545, 3.144, 25.403], [0.731, 3.155, 23.885], [2.412, 4.86, 21.187], [6.889, 4.715, 14.125], [10.114, 4.903, 23.59], [4.863, 10.119, 20.024], [2.138, 8.401, 23.396], [0.934, 10.087, 21.68], [6.194, 10.193, 21.756], [3.435, 10.232, 21.483], [7.386, 8.403, 23.391], [10.454, 6.607, 19.841], [10.112, 8.405, 23.584], [3.436, 3.063, 21.04], [2.141, 4.906, 23.403], [8.644, 8.404, 24.973], [3.394, 1.396, 24.981], [7.354, 1.53, 21.233], [3.663, 5.058, 19.361], [7.388, 4.911, 23.387], [2.178, 1.405, 21.217], [4.545, 10.146, 25.406], [1.015, 4.791, 19.71], [9.791, 10.154, 25.399], [8.641, 1.404, 24.97], [7.385, 1.404, 23.384], [7.999, 7.858, 17.561], [6.458, 6.648, 21.614], [10.113, 1.407, 23.586], [4.858, 1.397, 23.584], [3.614, 6.546, 21.475], [6.072, 4.709, 19.74], [4.863, 4.9, 23.593], [3.394, 8.396, 24.982], [5.321, 7.17, 17.835], [4.988, 6.651, 19.92], [8.641, 4.903, 24.973], [10.322, 9.973, 19.91], [5.975, 10.15, 23.873], [0.978, 3.213, 21.738], [2.625, 6.957, 17.74], [9.173, 8.112, 20.306], [2.138, 1.408, 23.396], [4.861, 8.397, 23.59], [1.028, 6.607, 21.68], [7.351, 6.655, 25.352], [6.245, 8.507, 19.863], [0.732, 6.654, 23.881], [5.98, 6.65, 23.878], [3.397, 4.897, 24.986], [10.048, 3.336, 20.078], [5.737, 1.472, 20.001], [3.283, 3.014, 17.623], [8.644, 10.436, 21.034], [5.535, 8.565, 16.759], [1.902, 7.081, 15.371], [0.537, 1.483, 19.913], [8.569, 9.292, 16.847], [1.325, 10.128, 18.112], [7.685, 2.89, 17.64], [4.402, 5.753, 13.049], [7.037, 4.613, 17.136], [8.902, 5.635, 15.79], [3.14, 4.416, 12.61], [4.083, 8.594, 15.832], [7.659, 2.187, 11.464], [9.404, 4.094, 17.97], [6.515, 7.279, 15.364], [5.983, 2.443, 17.791], [3.771, 8.361, 19.786], [2.737, 0.411, 16.151], [2.963, 5.179, 16.606], [6.974, 5.567, 15.573], [1.433, 4.429, 11.932], [7.027, 9.759, 15.998], [2.218, 1.309, 17.546], [2.892, 1.817, 10.299], [1.1, 8.328, 19.738], [2.697, 4.458, 14.276], [10.368, 6.636, 17.799], [1.724, 8.472, 16.694], [3.233, 1.121, 19.315], [8.718, 3.08, 21.565], [4.837, 5.239, 15.984], [8.277, 2.258, 19.298]]}, "run_times": ["melt and quench of 2 cells with the learned potential PET-MAD, 64 runs (175 atoms): 2,319 to 5,600 s each on 4 vCPUs (AMD EPYC, Intel Xeon).", "r²SCAN relaxation, 127 runs (175 atoms): 278 to 2,631 s each on 16 vCPUs (AMD EPYC, Intel Xeon).", "HSE06 single point, 4 runs (175 atoms): 526 to 1,227 s each on 16 vCPUs (AMD EPYC, Intel Xeon)."]}